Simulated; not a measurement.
{"formula": "AgPbInCl6", "space_group": "P-31c", "property": "Bader charges", "method": {"name": "r²SCAN+rVV10, with Bader's analysis of the density", "program": "our DFT code", "known_error": "In our tests on over 100 crystals, our DFT code's and VASP's mean charges of an element differed by 0.01 e in the median, and by about 0.3 e at most, in perchlorates, where our DFT code's match a calculation with all the electrons."}, "notes": ["A Bader charge is not an oxidation state: in a salt it's usually smaller, and in an alloy it also counts how the atoms share the space.", "Our own script averages the atoms' charges, and gives any maximum of the density on a bond between two like atoms of a non-metal or metalloid to those atoms.", "The values leave out spin–orbit coupling.", "The remaining notes are on the crystal's structure and ground state.", "r²SCAN+rVV10 puts Cu's and Ag's filled d levels too high, so such a compound's gap is typically 1 to 2 eV too narrow, and can close.", "With spin–orbit coupling a gap in r²SCAN+rVV10 is usually too narrow, so it needn't be nearer the real one than the gap without."], "values": {"mean_charges_e": {"Ag": 0.64, "Pb": 1.37, "In": 1.75, "Cl": -0.63}, "mean_basin_volumes_Å3": {"Ag": 19.1, "Pb": 24.6, "In": 13.6, "Cl": 30.4}}, "structure": {"cell": {"a": 6.76, "c": 12.175}, "sites": [["Ag", "2c", "1/3", "2/3", 0.25], ["Pb", "2b", 0, 0, 0], ["In", "2d", "2/3", "1/3", 0.25], ["Cl", "12i", 0.0209, 0.3678, 0.6302]], "relaxed_in": "r²SCAN+rVV10", "starting_structure": "a calculated one from the Alexandria database"}, "ground_state": {"method": "r²SCAN+rVV10", "program": "our DFT code", "energy_above_hull_meV_per_atom": 31, "magnetic_order": "none"}, "run_times": {"this_property": ["Our DFT code, r²SCAN+rVV10 single point with Bader charges (18 atoms, 108 k-points): 13 s on 16 vCPUs (Intel Xeon)."]}}